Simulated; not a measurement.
{"reaction": "Te(NMe2) → Te + NMe2", "what": "Loss of NMe2 from (dimethylamido)tellurium as a radical, in the gas", "ligands": {"NMe2": "dimethylamido"}, "about": "Each species is calculated as one uncharged molecule in vacuum, in its lowest form found, whatever its form in a real solid, liquid or vapour. Molecules are chosen to fill series, and some have never been made.", "series": ["Loss of NMe2 from M(NMe2) as a radical, in the gas", "Loss of X from TeX as a radical, in the gas"], "method": {"program": "The DFT code, in Gaussian basis sets, with all electrons and scalar relativity (X2C).", "structures": "Shapes, conformers and spins were searched with the learned potential OrbMol-v2. The lowest few of each spin were then relaxed in PBE0-D3(BJ), which also gave the harmonic vibrations. That used x2c-TZVPPall on C and H, and the energies' basis on other atoms.", "energies": "Single points on those structures, each with a search for lower electronic states, in x2c-TZVPPall (quadruple zeta from K on) with added diffuse functions, and with no counterpoise correction. Open shells are unrestricted, and so is a singlet where that lowers it. Each species has the spin that is lowest in ωB97M-V, which is the main method. ωB97M(2) is a double hybrid.", "CCSD(T)": "On restricted Hartree–Fock orbitals, in x2c-TZVPPall, plus MP2's change on going to x2c-QZVPPall with added diffuse functions. Hf to Hg instead have cc-pwCVTZ-PP and cc-pwCVQZ-PP, with core potentials. The valence is correlated, with any shells just under it, and the rest is frozen. It isn't extrapolated to a complete basis.", "thermal_terms": "An ideal gas at 1 bar, of rigid rotors with PBE0-D3(BJ)'s unscaled harmonic vibrations. The entropy of modes under about 100 cm⁻¹ is damped by Grimme's formula. Only one conformer counts, so entropies and free energies of floppy molecules are rough. All the methods share these terms, and the spin–orbit shift.", "charges_and_bond_orders": "Intrinsic charges and spin populations come from the DFT code's own form of intrinsic atomic orbitals, and bond orders are Wiberg–Mayer indices in similar orbitals.", "spin_orbit_coupling": "Only degenerate radicals' first-order lowering is counted, from their PBE0 orbitals, or for a free atom from the DFT code's built-in PBE atom."}, "check_against_measurements": "This reaction counts as unchecked, as the check had too few cases like it. On 36 measured main-group bond enthalpies (nearly all to H, halogens or alkyls, and none of them to Ga or In), ωB97M-V is off by a mean of 10 kJ/mol (3.1%), and passes the marks that were set beforehand.", "check_of_the_search": "Of 139 random reactions that were searched again, with 2.5 times the effort and other random starts, 0 of 263 species and 2 of 32 saddles came out over 4 kJ/mol lower. The largest fall in a barrier was 41 kJ/mol (13%). The reaction enthalpies moved by a mean of 0.1 kJ/mol (0.04%). That leaves out 1 whose repeat hadn't ended.", "doubts": ["Te has a degenerate ground state, whose spin–orbit lowering (about 27 kJ/mol to first order) is treated only roughly, and may be missed in part or wholly. Every method shares that error."], "products_less_reactants": {"enthalpy_at_298_K_kJ_per_mol": {"ωB97M-V": 181.6, "PBE0-D3(BJ)": 187.4, "r²SCAN-D4": 177.4, "ωB97M(2)": 195.2, "CCSD(T)": 185.4}, "agreement": "The 5 values agree on its sign. They span 18 kJ/mol, or 10% of ωB97M-V's.", "its_parts_kJ_per_mol": {"ωB97M-V electronic energy": 215.9, "spin–orbit shift": -26.6, "PBE0-D3(BJ) zero-point energy": -10.8, "heating to 298 K": 3.2}, "PBE0-D3(BJ)_entropy_at_298_K_J_per_mol_K": 131, "ωB97M-V_Gibbs_energy_at_1_bar_kJ_per_mol": {"298 K": 143, "500 K": 116, "700 K": 89}, "D3(BJ)_dispersion's_part_of_PBE0's_value_kJ_per_mol": 9.2}, "the_broken_bond_in_PBE0-D3(BJ)": {"ligand": "NMe2", "distances_Å": {"Te–N": 1.976}, "bond_order": 1.2, "relaxed_force_constant_N_per_m": 360, "ligand's_intrinsic_charge_e": -0.09, "ligand's_Bader_charge_e": -0.3, "electronic_energy_to_part_the_unrelaxed_fragments_kJ_per_mol": 222, "their_relaxation_afterwards_kJ_per_mol": {"the rest": 0, "the ligand": -2}}, "ceilings_on_the_rate": {"method": "A rough ceiling, as no path was searched: the equilibrium constant, times the rate at which the two products would rejoin if every collision of hard spheres 5 Å across did so, and at most kT/h. A barrier to rejoining, a change of spin or the need to line up makes the real rate lower, perhaps by powers of ten. It's the forward rate alone, in the high-pressure limit, so a small molecule at a reactor's pressure can be far slower, and a surface far faster. The rates aren't checked against measurements, and an error of 10 kJ/mol changes one 8-fold at 300 °C. The methods share their entropies, whose error can be tenfold too, and isn't in the spread.", "200 °C": {"log10_of_the_rate_per_s": {"ωB97M-V": -3.4, "PBE0-D3(BJ)": -4.0, "r²SCAN-D4": -2.9, "ωB97M(2)": -4.9, "CCSD(T)": -3.8}, "spread_across_methods_in_powers_of_ten": 2.0, "in_ωB97M-V": {"set_by": "the products' parting", "ΔH_kJ_per_mol": 182, "log10_of_the_prefactor_of_exp(−ΔH/RT)_per_s": 16.7}}, "300 °C": {"log10_of_the_rate_per_s": {"ωB97M-V": 0.1, "PBE0-D3(BJ)": -0.4, "r²SCAN-D4": 0.5, "ωB97M(2)": -1.1, "CCSD(T)": -0.2}, "spread_across_methods_in_powers_of_ten": 1.6, "in_ωB97M-V": {"set_by": "the products' parting", "ΔH_kJ_per_mol": 182, "log10_of_the_prefactor_of_exp(−ΔH/RT)_per_s": 16.7}}, "400 °C": {"log10_of_the_rate_per_s": {"ωB97M-V": 2.5, "PBE0-D3(BJ)": 2.1, "r²SCAN-D4": 2.9, "ωB97M(2)": 1.5, "CCSD(T)": 2.3}, "spread_across_methods_in_powers_of_ten": 1.4, "in_ωB97M-V": {"set_by": "the products' parting", "ΔH_kJ_per_mol": 182, "log10_of_the_prefactor_of_exp(−ΔH/RT)_per_s": 16.7}}}, "species": [{"species": "Te(NMe2)", "name": "(dimethylamido)tellurium", "formula": "C2H6NTe", "spin": "doublet", "⟨S²⟩_in_ωB97M-V": 0.756, "starts_relaxed": {"by the learned potential": 16, "by DFT, until clearly higher": 1}, "in_PBE0-D3(BJ)": {"bonds_to_the_centre": [{"ligand": "NMe2", "count": 1, "distances_Å": {"Te–N": 1.976}, "bond_order": 1.2, "relaxed_force_constant_N_per_m": 360, "ligand's_intrinsic_charge_e": -0.09}], "centre's_charge_e": {"intrinsic": 0.09, "Bader": 0.3}, "centre's_intrinsic_spin_population": 0.65, "dipole_moment_D": 2.3, "highest_filled_level_eV": -5.75, "orbital_gap_eV": 2.91, "zero_point_energy_kJ_per_mol": 213.6, "entropy_at_298_K_J_per_mol_K": 331, "strongest_harmonic_infrared_bands_[cm⁻¹,km/mol]": [[1010, 42], [1242, 30], [1479, 29], [3000, 158], [3044, 59]], "atoms_Å": "Te 0.000 0.000 0.000; C 2.833 0.816 -0.606; N 1.552 0.435 -1.143; C 1.490 0.418 -2.582; H 3.615 0.127 -0.950; H 3.107 1.824 -0.941; H 2.807 0.802 0.481; H 0.499 0.118 -2.913; H 2.227 -0.284 -2.991; H 1.714 1.411 -2.989"}}, {"species": "Te", "name": "tellurium atom", "formula": "Te", "spin": "triplet", "⟨S²⟩_in_ωB97M-V": 2.003, "spins_tried": ["singlet", "triplet"], "electronic_energies_of_other_low_spins_over_this_one_kJ_per_mol": {"broken-symmetry singlet (a mixture of spins, with ⟨S²⟩ = 1.01 in ωB97M-V)": {"ωB97M-V": 29.7, "PBE0-D3(BJ)": 32.4, "r²SCAN-D4": 31.2, "ωB97M(2)": 35.5}}, "in_PBE0-D3(BJ)": {"centre's_intrinsic_spin_population": 2.0, "dipole_moment_D": 0.0, "highest_filled_level_eV": -6.29, "orbital_gap_eV": 2.26, "zero_point_energy_kJ_per_mol": 0.0, "entropy_at_298_K_J_per_mol_K": 183, "atoms_Å": "Te 0.000 0.000 0.000"}}, {"species": "NMe2", "name": "dimethylaminyl radical", "formula": "C2H6N", "smiles": "C[N]C", "spin": "doublet", "⟨S²⟩_in_ωB97M-V": 0.754}], "run_times": ["search over shapes, conformers and spins, with the learned potential OrbMol-v2, 2 runs (9 to 10 atoms): 11 to 21 s each on 4 vCPUs (AMD EPYC).", "PBE0-D3(BJ) relaxations and vibrations, in the DFT code, 3 runs (1 to 10 atoms): 16 to 183 s each on 4 vCPUs (AMD EPYC).", "single points in four functionals, with PBE0's charges and bond orders, in the DFT code, 4 runs (1 to 10 atoms): 12 to 97 s each on 4 vCPUs (AMD EPYC).", "PBE0 single points without and with spin–orbit coupling, in the DFT code, 3 runs (1 to 10 atoms): 10 to 53 s each on 4 vCPUs (AMD EPYC).", "CCSD(T) in a triple-zeta basis, and MP2 in a quadruple-zeta one, in the DFT code (10 atoms): 109 s on 16 vCPUs (AMD EPYC).", "CCSD(T) in a triple-zeta basis, and MP2 in a quadruple-zeta one, in the DFT code (1 atoms): 10 s on 4 vCPUs (AMD EPYC).", "CCSD(T) in a triple-zeta basis, and MP2 in a quadruple-zeta one, in the DFT code (9 atoms): 28 s on 8 vCPUs (AMD EPYC).", "PBE0-D3(BJ) single points of the two unrelaxed fragments, in the DFT code (1 atoms): 6 s on 4 vCPUs (AMD EPYC)."]}